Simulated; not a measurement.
{"material": "monolayer h-BN on Au(110)", "family": "monolayer boron nitride on conductors", "design": {"channel": "h-BN", "contact": "Au", "face": "(110)"}, "system": "monolayer h-BN on Au(110)", "channel": "h-BN", "contact": "Au", "contact_structure": "fcc", "contact_face": "(110)", "method": "One unstrained sheet on a slab of the contact, relaxed in r²SCAN+rVV10 by our DFT code, with 0.1 eV of Gaussian smearing, from a structure that the learned potential PET-MAD had chosen and relaxed. The free sheet's HSE06 band edges, with spin–orbit shifts from r²SCAN in VASP, are placed by the electrostatic potential at the sheet's innermost atoms. The values are the cells' weighted mean.", "check_against_measurements": {"summary": "Against published spectra on nine clean conductors (graphite, and faces of Cu, Ni, Pt, Ir, Rh and Ru, such as those of Fernandez et al.), the hole barriers were all too low, by 0.49 eV on average. The change from one contact to another was 0.40 eV off (root mean square), against 0.93 for predicting no change, or 0.39 against 0.52 without Ni. Rh counts at the upper of its two bands, and Ru at an upper band that was read by eye from a figure of Brugger et al. (2008). With the value that they state, the change is 1.14 eV off, against 1.44. A tenth measured contact gave no result. The other properties, the metallic compounds and the layered conductors but graphite weren't compared. These figures are from single relaxations, with no second start close to the contact.", "properties": {"hole barrier": {"bar": "missed, with an error in a change of 1.14 eV if Ru counts at its source's own value, against a bar of 0.40 and 1.44 for predicting no change, though the least resolved change rests on the 0.40 eV that its upper band gives", "least_change_taken_as_resolved": "0.4 eV"}}}, "known_limit": "A grown sheet's large moiré, with its tightly and loosely bound regions, isn't represented. Free h-BN's calculated conduction edge lies at Γ and near the vacuum level, so it is probably a diffuse state outside the sheet, which a contact would move. It was shifted rigidly all the same. The barrier to the sheet's own band at K is about 0.5 eV higher.", "limits": "This is an ideal, clean and static contact to an undoped sheet, unlike a metal that is evaporated straight onto one. The free sheet's edges are moved rigidly, which leaves out the contact's screening of the gap and the mixing of their states. Barriers read from transistors can be far lower. Only pure Fe, Co and Ni have spin, and no charge density wave is looked for, though a contact's free top layer can relax into one. The sheet can shift one thin slab's work function by up to about 0.3 eV.", "definitions": "The electron barrier is the sheet's conduction edge less the Fermi level, and the hole barrier the Fermi level less its valence edge. The spacing is between the two facing planes of atoms. The work of separation parts the two without letting either relax.", "free_sheet": {"structure": "honeycomb", "lattice_A": [2.499, 2.499], "ionisation_energy_eV": 6.576, "electron_affinity_eV": 0.955}, "values": {"electron_barrier_eV": 3.089, "hole_barrier_eV": 2.532, "work_function_of_slab_underside_eV": 5.025, "vacuum_level_change_on_adding_sheet_eV": -0.866, "rigid_work_of_separation_J_per_m2": 0.448, "spacing_between_outer_planes_A": 3.028}, "cells": [{"contact_thickness": "6 planes", "contact_strains": [0.0161, -0.0045], "area_A2": 108.2, "weight": 0.5, "values": {"electron_barrier_eV": 3.097, "hole_barrier_eV": 2.524, "work_function_of_slab_underside_eV": 5.02, "vacuum_level_change_on_adding_sheet_eV": -0.852, "rigid_work_of_separation_J_per_m2": 0.448, "spacing_between_outer_planes_A": 3.024}, "largest_force_eV_per_A": 0.013, "structure_from_learned_potential": {"cell_A": [[-7.498, 4.329, 0.0], [-6.249, -10.823, 0.0], [0.0, 0.0, 24.296]], "symbols": ["B", "N", "B", "N", "B", "N", "B", "N", "B", "N", "B", "N", "B", "N", "B", "N", "B", "N", "B", "N", "B", "N", "B", "N", "B", "N", "B", "N", "B", "N", "B", "N", "B", "N", "B", "N", "B", "N", "B", "N", "Au", "Au", "Au", "Au", "Au", "Au", "Au", "Au", "Au", "Au", "Au", "Au", "Au", "Au", "Au", "Au", "Au", "Au", "Au", "Au", "Au", "Au", "Au", "Au", "Au", "Au", "Au", "Au", "Au", "Au", "Au", "Au", "Au", "Au", "Au", "Au", "Au", "Au", "Au", "Au", "Au", "Au", "Au", "Au", "Au", "Au", "Au", "Au", "Au", "Au", "Au", "Au", "Au", "Au"], "positions_A": [[-17.878, -3.164, 17.286], [-17.877, -1.719, 17.29], [-14.127, -5.327, 17.286], [-14.127, -3.884, 17.29], [-15.375, -3.161, 17.281], [-15.376, -1.72, 17.29], [-16.625, -1.0, 17.287], [-16.624, 0.446, 17.289], [-11.626, -5.325, 17.277], [-11.626, -3.884, 17.283], [-12.876, -3.162, 17.283], [-12.877, -1.718, 17.294], [-14.129, -0.998, 17.286], [-14.126, 0.444, 17.292], [-15.373, 1.167, 17.282], [-15.374, 2.611, 17.284], [-10.378, -3.161, 17.279], [-10.378, -1.72, 17.287], [-11.625, -0.998, 17.287], [-11.626, 0.446, 17.295], [-12.878, 1.165, 17.289], [-12.876, 2.61, 17.286], [-14.125, 3.333, 17.275], [-14.126, 4.773, 17.284], [-9.129, -0.998, 17.284], [-9.13, 0.445, 17.294], [-10.377, 1.168, 17.284], [-10.377, 2.61, 17.289], [-11.625, 3.331, 17.285], [-11.626, 4.776, 17.286], [-12.879, 5.496, 17.28], [-12.878, 6.937, 17.29], [-7.878, 1.165, 17.287], [-7.878, 2.611, 17.296], [-9.128, 3.332, 17.284], [-9.127, 4.774, 17.287], [-10.374, 5.497, 17.282], [-10.376, 6.94, 17.29], [-6.627, 3.331, 17.285], [-6.626, 4.776, 17.287], [-8.057, 1.449, 14.136], [-4.03, 0.728, 14.126], [-0.001, 0.01, 14.119], [-8.621, -1.436, 14.127], [-4.588, -2.154, 14.121], [-9.161, -4.323, 14.128], [-5.144, -5.047, 14.12], [-9.724, -7.213, 14.128], [-5.697, -7.93, 14.13], [-2.29, -1.078, 12.873], [-5.767, 2.528, 12.87], [-7.988, -9.012, 12.866], [-2.849, -3.961, 12.874], [-6.327, -0.353, 12.873], [-10.904, -2.523, 12.871], [-6.877, -3.239, 12.868], [-11.454, -5.406, 12.876], [-7.434, -6.13, 12.869], [-4.027, 0.722, 11.257], [-6.249, -10.823, 11.257], [-9.72, -7.215, 11.257], [-4.582, -2.165, 11.257], [-8.054, 1.443, 11.257], [-5.138, -5.051, 11.257], [-8.609, -1.443, 11.257], [-5.693, -7.937, 11.257], [-9.165, -4.329, 11.257], [-5.763, 2.525, 9.861], [-7.984, -9.019, 9.861], [-11.456, -5.411, 9.861], [-6.318, -0.361, 9.861], [-2.291, -1.082, 9.861], [-6.873, -3.247, 9.861], [-2.847, -3.968, 9.861], [-7.429, -6.133, 9.861], [-10.9, -2.525, 9.861], [0.0, 0.0, 8.255], [-9.72, -7.215, 8.255], [-5.693, -7.937, 8.255], [-8.054, 1.443, 8.255], [-4.027, 0.722, 8.255], [-8.609, -1.443, 8.255], [-4.582, -2.165, 8.255], [-9.165, -4.329, 8.255], [-5.138, -5.051, 8.255], [-7.984, -9.019, 7.0], [-11.456, -5.411, 7.0], [-7.429, -6.133, 7.0], [-2.291, -1.082, 7.0], [-5.763, 2.525, 7.0], [-2.847, -3.968, 7.0], [-6.318, -0.361, 7.0], [-10.9, -2.525, 7.0], [-6.873, -3.247, 7.0]]}, "structure_after_dft": {"cell_A": [[-7.498, 4.329, 0.0], [-6.249, -10.823, 0.0], [0.0, 0.0, 24.296]], "symbols": ["B", "N", "B", "N", "B", "N", "B", "N", "B", "N", "B", "N", "B", "N", "B", "N", "B", "N", "B", "N", "B", "N", "B", "N", "B", "N", "B", "N", "B", "N", "B", "N", "B", "N", "B", "N", "B", "N", "B", "N", "Au", "Au", "Au", "Au", "Au", "Au", "Au", "Au", "Au", "Au", "Au", "Au", "Au", "Au", "Au", "Au", "Au", "Au", "Au", "Au", "Au", "Au", "Au", "Au", "Au", "Au", "Au", "Au", "Au", "Au", "Au", "Au", "Au", "Au", "Au", "Au", "Au", "Au", "Au", "Au", "Au", "Au", "Au", "Au", "Au", "Au", "Au", "Au", "Au", "Au", "Au", "Au", "Au", "Au"], "positions_A": [[-17.878, -3.161, 17.159], [-17.877, -1.717, 17.174], [-14.127, -5.325, 17.158], [-14.127, -3.881, 17.167], [-15.376, -3.158, 17.166], [-15.376, -1.717, 17.179], [-16.625, -0.999, 17.155], [-16.626, 0.447, 17.14], [-11.626, -5.324, 17.159], [-11.626, -3.882, 17.16], [-12.876, -3.16, 17.159], [-12.877, -1.716, 17.187], [-14.128, -0.995, 17.173], [-14.127, 0.448, 17.172], [-15.373, 1.168, 17.139], [-15.375, 2.612, 17.133], [-10.38, -3.159, 17.146], [-10.378, -1.718, 17.169], [-11.626, -0.995, 17.179], [-11.626, 0.448, 17.198], [-12.877, 1.167, 17.165], [-12.876, 2.612, 17.15], [-14.125, 3.336, 17.137], [-14.126, 4.776, 17.156], [-9.13, -0.995, 17.15], [-9.129, 0.448, 17.189], [-10.377, 1.169, 17.185], [-10.377, 2.612, 17.18], [-11.624, 3.332, 17.145], [-11.626, 4.778, 17.136], [-12.88, 5.5, 17.145], [-12.878, 6.941, 17.172], [-7.878, 1.168, 17.166], [-7.878, 2.612, 17.192], [-9.129, 3.334, 17.174], [-9.128, 4.776, 17.168], [-10.374, 5.5, 17.148], [-10.376, 6.942, 17.166], [-6.627, 3.332, 17.171], [-6.628, 4.776, 17.168], [-8.048, 1.444, 14.141], [-4.034, 0.718, 14.142], [0.002, 0.005, 14.134], [-8.609, -1.434, 14.141], [-4.596, -2.17, 14.138], [-9.165, -4.329, 14.144], [-5.145, -5.05, 14.135], [-9.73, -7.215, 14.139], [-5.697, -7.933, 14.138], [-2.294, -1.085, 12.924], [-5.764, 2.526, 12.914], [-7.992, -9.02, 12.92], [-2.848, -3.965, 12.923], [-6.32, -0.36, 12.908], [-10.899, -2.522, 12.921], [-6.882, -3.248, 12.911], [-11.455, -5.405, 12.916], [-7.436, -6.136, 12.916], [-4.027, 0.722, 11.315], [-6.249, -10.823, 11.315], [-9.72, -7.215, 11.315], [-4.582, -2.165, 11.315], [-8.054, 1.443, 11.315], [-5.138, -5.051, 11.315], [-8.609, -1.443, 11.315], [-5.693, -7.937, 11.315], [-9.165, -4.329, 11.315], [-5.763, 2.525, 9.985], [-7.984, -9.019, 9.985], [-11.456, -5.411, 9.985], [-6.318, -0.361, 9.985], [-2.291, -1.082, 9.985], [-6.873, -3.247, 9.985], [-2.847, -3.968, 9.985], [-7.429, -6.133, 9.985], [-10.9, -2.525, 9.985], [0.0, 0.0, 8.383], [-9.72, -7.215, 8.383], [-5.693, -7.937, 8.383], [-8.054, 1.443, 8.383], [-4.027, 0.722, 8.383], [-8.609, -1.443, 8.383], [-4.582, -2.165, 8.383], [-9.165, -4.329, 8.383], [-5.138, -5.051, 8.383], [-7.984, -9.019, 7.157], [-11.456, -5.411, 7.157], [-7.429, -6.133, 7.157], [-2.291, -1.082, 7.157], [-5.763, 2.525, 7.157], [-2.847, -3.968, 7.157], [-6.318, -0.361, 7.157], [-10.9, -2.525, 7.157], [-6.873, -3.247, 7.157]]}}, {"contact_thickness": "7 planes", "contact_strains": [0.0161, -0.0045], "area_A2": 108.2, "weight": 0.5, "values": {"electron_barrier_eV": 3.082, "hole_barrier_eV": 2.539, "work_function_of_slab_underside_eV": 5.029, "vacuum_level_change_on_adding_sheet_eV": -0.879, "rigid_work_of_separation_J_per_m2": 0.448, "spacing_between_outer_planes_A": 3.031}, "largest_force_eV_per_A": 0.014, "structure_from_learned_potential": {"cell_A": [[-7.498, 4.329, 0.0], [-6.249, -10.823, 0.0], [0.0, 0.0, 25.753]], "symbols": ["B", "N", "B", "N", "B", "N", "B", "N", "B", "N", "B", "N", "B", "N", "B", "N", "B", "N", "B", "N", "B", "N", "B", "N", "B", "N", "B", "N", "B", "N", "B", "N", "B", "N", "B", "N", "B", "N", "B", "N", "Au", "Au", "Au", "Au", "Au", "Au", "Au", "Au", "Au", "Au", "Au", "Au", "Au", "Au", "Au", "Au", "Au", "Au", "Au", "Au", "Au", "Au", "Au", "Au", "Au", "Au", "Au", "Au", "Au", "Au", "Au", "Au", "Au", "Au", "Au", "Au", "Au", "Au", "Au", "Au", "Au", "Au", "Au", "Au", "Au", "Au", "Au", "Au", "Au", "Au", "Au", "Au", "Au", "Au", "Au", "Au", "Au", "Au", "Au", "Au", "Au", "Au", "Au"], "positions_A": [[-17.837, -3.236, 18.736], [-17.835, -1.791, 18.735], [-14.086, -5.399, 18.731], [-14.086, -3.955, 18.737], [-15.334, -3.233, 18.732], [-15.335, -1.792, 18.743], [-16.584, -1.072, 18.735], [-16.583, 0.374, 18.735], [-11.584, -5.397, 18.719], [-11.585, -3.956, 18.725], [-12.834, -3.234, 18.732], [-12.835, -1.789, 18.753], [-14.088, -1.07, 18.743], [-14.085, 0.373, 18.745], [-15.332, 1.096, 18.731], [-15.333, 2.539, 18.732], [-10.337, -3.233, 18.727], [-10.337, -1.792, 18.743], [-11.584, -1.07, 18.745], [-11.585, 0.374, 18.75], [-12.836, 1.093, 18.738], [-12.835, 2.538, 18.724], [-14.084, 3.261, 18.718], [-14.085, 4.701, 18.733], [-9.088, -1.07, 18.738], [-9.088, 0.373, 18.752], [-10.336, 1.096, 18.739], [-10.335, 2.538, 18.739], [-11.583, 3.259, 18.728], [-11.585, 4.704, 18.732], [-12.838, 5.425, 18.731], [-12.837, 6.866, 18.743], [-7.837, 1.093, 18.742], [-7.836, 2.539, 18.753], [-9.087, 3.26, 18.737], [-9.086, 4.703, 18.736], [-10.333, 5.426, 18.731], [-10.335, 6.868, 18.74], [-6.585, 3.259, 18.737], [-6.585, 4.704, 18.731], [-8.055, 1.446, 15.6], [-4.029, 0.724, 15.589], [-0.003, 0.006, 15.584], [-8.617, -1.44, 15.594], [-4.585, -2.158, 15.584], [-9.155, -4.327, 15.592], [-5.144, -5.05, 15.586], [-9.718, -7.22, 15.597], [-5.695, -7.935, 15.594], [-2.29, -1.083, 14.338], [-5.764, 2.528, 14.338], [-7.987, -9.016, 14.332], [-2.848, -3.966, 14.342], [-6.326, -0.355, 14.339], [-10.903, -2.527, 14.341], [-6.875, -3.241, 14.334], [-11.451, -5.41, 14.348], [-7.431, -6.134, 14.334], [-4.027, 0.722, 12.742], [-6.249, -10.823, 12.742], [-9.72, -7.215, 12.742], [-4.582, -2.165, 12.742], [-8.054, 1.443, 12.742], [-5.138, -5.051, 12.742], [-8.609, -1.443, 12.742], [-5.693, -7.937, 12.742], [-9.165, -4.329, 12.742], [-5.763, 2.525, 11.284], [-7.984, -9.019, 11.284], [-11.456, -5.411, 11.284], [-6.318, -0.361, 11.284], [-2.291, -1.082, 11.284], [-6.873, -3.247, 11.284], [-2.847, -3.968, 11.284], [-7.429, -6.133, 11.284], [-10.9, -2.525, 11.284], [0.0, 0.0, 9.847], [-9.72, -7.215, 9.847], [-5.693, -7.937, 9.847], [-8.054, 1.443, 9.847], [-4.027, 0.722, 9.847], [-8.609, -1.443, 9.847], [-4.582, -2.165, 9.847], [-9.165, -4.329, 9.847], [-5.138, -5.051, 9.847], [-7.984, -9.019, 8.247], [-11.456, -5.411, 8.247], [-7.429, -6.133, 8.247], [-2.291, -1.082, 8.247], [-5.763, 2.525, 8.247], [-2.847, -3.968, 8.247], [-6.318, -0.361, 8.247], [-10.9, -2.525, 8.247], [-6.873, -3.247, 8.247], [-9.72, -7.215, 7.0], [-5.693, -7.937, 7.0], [-9.165, -4.329, 7.0], [-4.027, 0.722, 7.0], [-6.249, -10.823, 7.0], [-4.582, -2.165, 7.0], [-8.054, 1.443, 7.0], [-5.138, -5.051, 7.0], [-8.609, -1.443, 7.0]]}, "structure_after_dft": {"cell_A": [[-7.498, 4.329, 0.0], [-6.249, -10.823, 0.0], [0.0, 0.0, 25.753]], "symbols": ["B", "N", "B", "N", "B", "N", "B", "N", "B", "N", "B", "N", "B", "N", "B", "N", "B", "N", "B", "N", "B", "N", "B", "N", "B", "N", "B", "N", "B", "N", "B", "N", "B", "N", "B", "N", "B", "N", "B", "N", "Au", "Au", "Au", "Au", "Au", "Au", "Au", "Au", "Au", "Au", "Au", "Au", "Au", "Au", "Au", "Au", "Au", "Au", "Au", "Au", "Au", "Au", "Au", "Au", "Au", "Au", "Au", "Au", "Au", "Au", "Au", "Au", "Au", "Au", "Au", "Au", "Au", "Au", "Au", "Au", "Au", "Au", "Au", "Au", "Au", "Au", "Au", "Au", "Au", "Au", "Au", "Au", "Au", "Au", "Au", "Au", "Au", "Au", "Au", "Au", "Au", "Au", "Au"], "positions_A": [[-17.832, -3.234, 18.616], [-17.832, -1.79, 18.629], [-14.082, -5.397, 18.614], [-14.082, -3.954, 18.625], [-15.331, -3.231, 18.624], [-15.331, -1.79, 18.636], [-16.58, -1.071, 18.61], [-16.581, 0.375, 18.593], [-11.582, -5.397, 18.615], [-11.582, -3.955, 18.616], [-12.831, -3.232, 18.617], [-12.832, -1.788, 18.648], [-14.083, -1.068, 18.631], [-14.082, 0.375, 18.628], [-15.328, 1.096, 18.596], [-15.33, 2.54, 18.595], [-10.335, -3.231, 18.602], [-10.333, -1.79, 18.626], [-11.581, -1.067, 18.637], [-11.581, 0.375, 18.655], [-12.832, 1.095, 18.622], [-12.831, 2.54, 18.605], [-14.081, 3.263, 18.596], [-14.081, 4.704, 18.614], [-9.085, -1.067, 18.608], [-9.084, 0.375, 18.647], [-10.332, 1.097, 18.641], [-10.332, 2.54, 18.634], [-11.579, 3.26, 18.6], [-11.581, 4.706, 18.591], [-12.835, 5.428, 18.602], [-12.833, 6.868, 18.629], [-7.834, 1.095, 18.624], [-7.834, 2.54, 18.647], [-9.084, 3.261, 18.628], [-9.083, 4.704, 18.623], [-10.329, 5.428, 18.604], [-10.331, 6.87, 18.626], [-6.582, 3.26, 18.627], [-6.583, 4.704, 18.624], [-8.043, 1.448, 15.59], [-4.031, 0.719, 15.592], [0.005, 0.008, 15.584], [-8.604, -1.432, 15.592], [-4.589, -2.17, 15.587], [-9.159, -4.328, 15.594], [-5.141, -5.055, 15.582], [-9.724, -7.214, 15.593], [-5.69, -7.934, 15.588], [-2.29, -1.083, 14.346], [-5.759, 2.528, 14.337], [-7.988, -9.019, 14.341], [-2.844, -3.965, 14.345], [-6.317, -0.359, 14.331], [-10.894, -2.524, 14.342], [-6.876, -3.247, 14.335], [-11.45, -5.406, 14.337], [-7.433, -6.136, 14.338], [-4.027, 0.722, 12.786], [-6.249, -10.823, 12.786], [-9.72, -7.215, 12.786], [-4.582, -2.165, 12.786], [-8.054, 1.443, 12.786], [-5.138, -5.051, 12.786], [-8.609, -1.443, 12.786], [-5.693, -7.937, 12.786], [-9.165, -4.329, 12.786], [-5.763, 2.525, 11.362], [-7.984, -9.019, 11.362], [-11.456, -5.411, 11.362], [-6.318, -0.361, 11.362], [-2.291, -1.082, 11.362], [-6.873, -3.247, 11.362], [-2.847, -3.968, 11.362], [-7.429, -6.133, 11.362], [-10.9, -2.525, 11.362], [0.0, 0.0, 9.945], [-9.72, -7.215, 9.945], [-5.693, -7.937, 9.945], [-8.054, 1.443, 9.945], [-4.027, 0.722, 9.945], [-8.609, -1.443, 9.945], [-4.582, -2.165, 9.945], [-9.165, -4.329, 9.945], [-5.138, -5.051, 9.945], [-7.984, -9.019, 8.387], [-11.456, -5.411, 8.387], [-7.429, -6.133, 8.387], [-2.291, -1.082, 8.387], [-5.763, 2.525, 8.387], [-2.847, -3.968, 8.387], [-6.318, -0.361, 8.387], [-10.9, -2.525, 8.387], [-6.873, -3.247, 8.387], [-9.72, -7.215, 7.136], [-5.693, -7.937, 7.136], [-9.165, -4.329, 7.136], [-4.027, 0.722, 7.136], [-6.249, -10.823, 7.136], [-4.582, -2.165, 7.136], [-8.054, 1.443, 7.136], [-5.138, -5.051, 7.136], [-8.609, -1.443, 7.136]]}}], "notes_on_the_results": {"notes": ["in the first cell, a second start, pressed to 2.2 Å from the contact, found no lower minimum close to it", "in the second cell, a second start, pressed to 2.2 Å from the contact, found no lower minimum close to it"]}, "run_times": ["starting structure from the learned potential PET-MAD, 2 runs (94 to 103 atoms): 33 to 41 s each on 16 vCPUs (AMD EPYC).", "r²SCAN+rVV10 relaxation in our DFT code, 2 runs (94 atoms): 615 to 1,103 s each on 16 vCPUs (AMD EPYC, Intel Xeon).", "r²SCAN+rVV10 single point in our DFT code, 2 runs (94 to 103 atoms): 98 to 124 s each on 60 vCPUs (AMD EPYC).", "r²SCAN+rVV10 single points on the whole and its two parts in our DFT code (94 atoms): 184 s on 16 vCPUs (AMD EPYC).", "r²SCAN+rVV10 relaxation in our DFT code, 2 runs (103 atoms): 183 to 499 s each on 60 vCPUs (AMD EPYC).", "r²SCAN+rVV10 single points on the whole and its two parts in our DFT code (103 atoms): 129 s on 60 vCPUs (AMD EPYC)."]}